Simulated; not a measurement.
{"formula": "La5AsS4", "space_group": "I4/mmm", "property": "band gap", "method": {"name": "HSE06, without phonons or spin–orbit coupling", "program": "dft", "known_error": "In our tests HSE06 closed several narrow gaps, of up to 0.3 eV, and an optical one of 0.75 eV. A zero can also be false where the real crystal has a lower symmetry."}, "notes": ["The calculation keeps the crystal's symmetry, so it could miss a gap that needs orbitals or charges to order, or atoms to pair."], "values": {"band_gap_eV": 0.0}, "structure": {"cell": {"a": 4.195, "c": 29.65}, "sites": [["La", "2a", 0, 0, 0], ["La", "4e", 0, 0, 0.2007], ["La", "4e", 0, 0, 0.3983], ["As", "2b", 0, 0, 0.5], ["S", "4e", 0, 0, 0.101], ["S", "4e", 0, 0, 0.2994]], "relaxed_in": "r²SCAN+rVV10", "starting_structure": "a calculated one from the Alexandria database"}, "ground_state": {"method": "r²SCAN+rVV10", "program": "dft", "energy_above_hull_meV_per_atom": 8, "band_gap_eV": 0.0, "magnetic_order": "none"}, "run_times": {"this_property": ["HSE06 single point with band energies (10 atoms, 81 k-points, bands at 7 k-points): 3.1 min on 16 vCPUs (AMD EPYC)."]}}